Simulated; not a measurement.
{"material": "amorphous Si₈₅Al₁₀Mg₅ oxide", "family": "silicate, aluminate and oxynitride glasses", "design": {"Al": 10, "Mg": 5, "Sr": 0, "La": 0, "Y": 0, "Sc": 0, "Ta": 0, "Ti": 0, "nitrogen": 0}, "nominal_atomic_percent": {"Si": 29.31, "Al": 3.45, "Mg": 1.72, "O": 65.52}, "method": "A learned potential (a NEP fitted to r²SCAN) cooled 16 melts of about 400 atoms from 4070 K at 7 K/ps in LAMMPS. Anions were kept from pairing in the melts, and any percentage of N in the name is of the anions. The densities and neighbours are the potential's, at 300 K, over the 16 that stayed amorphous. The mean coordination counts the anions around a cation, which lie within 2.4 Å of Al, 2.7 Å of Mg and 2.1 Å of Si. The neighbours are counted in the same way. The rest are means over small cells, which the potential quenched faster. r²SCAN in the DFT code relaxed the atoms without spin, in a cell whose volume the potential had set, and HSE06 was run on the result. A gap lies between a cell's highest filled and lowest empty levels at Γ, so tail and defect states count. The formation energy is from the elements' crystals and O₂ and N₂ molecules, with no correction. The quench is many orders of magnitude faster than any real melt's, and the glass has no hydrogen or pores, so a deposited film may be denser or lighter. This composition may crystallise or unmix when it is really melted.", "check_against_measurements": {"summary": "This method's density was compared with 56 measurements on bulk silicate, aluminate and oxynitride glasses, of which 23 were new after the potential's last refit. It was 4% low on average and 11% low at worst, in the only glass with Ta, and a change between two glasses was off by 3.7% (root mean square). Only one glass had Ti, and every one with nitrogen also had Mg, Sr, Sc, Y or La. The number density is the same quantity over the known mean mass, so it has the same errors. No deposited film was compared, and nor was any gap, formation energy or coordination number.", "properties": {"density": {"bar": "met", "least_change_taken_as_resolved": "8%"}, "number density": {"bar": "met", "least_change_taken_as_resolved": "8%"}}}, "density_g_per_cm3": {"mean": 2.258, "standard_error": 0.01}, "atoms_per_nm3": {"mean": 67.776, "standard_error": 0.296}, "mean_coordination": {"mean": 4.035, "standard_error": 0.006}, "formation_energy_ev_per_atom": {"mean": -2.92, "standard_error": 0.009}, "r2scan_gap_ev": {"mean": 4.936, "standard_error": 0.172}, "hse06_gap_ev": {"mean": 6.031, "standard_error": 0.174}, "each_glass_density_g_per_cm3": [2.239, 2.301, 2.315, 2.312, 2.312, 2.261, 2.25, 2.232, 2.274, 2.208, 2.286, 2.235, 2.239, 2.179, 2.247, 2.239], "neighbours": {"Al": {"O": {"number": 4.036, "distance_angstrom": 1.783}}, "Mg": {"O": {"number": 4.618, "distance_angstrom": 2.105}}, "Si": {"O": {"number": 4.001, "distance_angstrom": 1.625}}}, "small_cells": {"asked": 6, "relaxed": 6, "with_hse06": 6, "whose_relaxation_ended_early": 0, "with_crystalline_order": 0}, "run_times": ["a learned potential's quench at 7 K/ps in LAMMPS, 4 melts to a run, 4 runs (400 atoms): 4,120 to 5,383 s each on 4 vCPUs (AMD EPYC).", "a learned potential's quench of 6 small cells in LAMMPS (81 atoms): 218 s on 4 vCPUs (AMD EPYC).", "r²SCAN relaxation, 6 runs (78 to 81 atoms): 13 to 37 s each on 16 vCPUs (AMD EPYC, Intel Xeon).", "r²SCAN single point, 6 runs (78 to 81 atoms): 5 to 16 s each on 16 vCPUs (AMD EPYC, Intel Xeon).", "HSE06 single point, 6 runs (78 to 81 atoms): 12 to 25 s each on 16 vCPUs (AMD EPYC, Intel Xeon)."]}